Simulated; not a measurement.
{"formula": "GeF2", "space_group": "Pnma", "property": "surface energy and band edges", "of": {"face": "(2 1 1)", "terminations": ["half a plane of F, with F at 0.55 Å, half a plane of Ge at 0.68 Å, half a plane of F at 1.29 Å and F at 1.75 Å beneath it as cut", "half a plane of F, with F at 0.45 Å, half a plane of Ge at 0.56 Å, half a plane of F at 1.29 Å and F at 1.84 Å beneath it as cut"]}, "method": {"name": "r²SCAN+rVV10 on a slab, with HSE06 for the band edges that are marked so", "program": "dft", "known_error": "In our tests on ten faces, ionisation energies were on average 0.4 eV off in HSE06 and 0.8 in r²SCAN, and up to 1.1 and 1.7 too low (MgO), and seven faces' affinities 0.3 and 0.4 eV off on average, and up to 0.9 and 1.2; the surface energy is untested."}, "notes": ["The cut parts groups that share a corner in the crystal, and leaves the bridging F on only one of them. Such a face may bond again in a way that wasn't found, and lie much lower.", "The band edges are the crystal's own, and leave out the face's states in the gap, which either side may hold.", "Layers, chains or molecules can stay where the learned potential left them, with forces under the limit, so the outer atoms' moves are unsure.", "The cut isn't flat, but goes round some atoms.", "The cut breaks 2.8 Ge–F (1.96 Å) bonds per nm², for the two new faces together.", "The slab's two sides differ, so its energy and stress are their means, and any pair of numbers is in the order of the terminations.", "The slab is bare and stoichiometric. A learned potential (PET-OMat) chose its cut and starting positions, from which r²SCAN+rVV10 relaxed it, with its middle held. A reconstruction may have been missed.", "The remaining notes are on the crystal's structure and ground state.", "The gap of a halide in r²SCAN+rVV10 is typically 25 to 35% too narrow, by our tests."], "caution": "Some of these results are doubtful; see the notes after them.", "structure": {"cell": {"a": 8.271, "b": 5.224, "c": 4.285}, "sites": [["Ge", "4c", 0.1131, 0.25, 0.2612], ["F", "4a", 0, 0, 0], ["F", "4c", 0.2781, 0.25, 0.9819]], "relaxed_in": "r²SCAN+rVV10", "starting_structure": "a calculated one from the Materials Project", "slab": {"atoms": 72, "thickness_A": 15.5, "surface_cell": {"a": 6.76, "b": 10.68, "gamma": 97.1}}}, "values": {"mean_surface_energy_J_per_m2": null, "ionisation_energy_eV": [7.7, 7.63], "electron_affinity_eV": [3.23, 3.16], "ionisation_energy_hse06_eV": [8.06, 7.99], "electron_affinity_hse06_eV": [2.85, 2.78], "filled_surface_states_above_valence_top_eV": 0.44, "mean_tensile_surface_stress_averaged_over_directions_N_per_m": 0.0, "outer_atoms_move_out_from_slab_middle_A": [{"F": 0.02}, {"F": 0.03}]}, "ground_state": {"method": "r²SCAN+rVV10", "program": "dft", "energy_above_hull_meV_per_atom": 28, "magnetic_order": "none"}, "notes_on_the_results": {"notes": ["Relaxed in a learned potential, the crystal would itself distort in this face's cell. That may have lowered the surface energy by up to 0.04 J/m², so it isn't given as a value. The slab's free planes may have distorted too, so its other values are less sure.", "Relaxing moves F atoms by up to 1.3 Å, so the values are of a face that has rearranged, and may no longer end as it was cut.", "Another cut of this face, which the learned potential puts about as low or lower, wasn't calculated to the end or failed a check.", "The remaining notes are on the crystal's structure and ground state.", "Another structure of this formula, a measured one (COD 1528938) in space group P2_12_12_1, lies 7 meV per atom below the crystal."]}, "run_times": {"this_property": ["The learned potential PET-OMat, first guess at the structure, which DFT may not use (12 atoms): 12 s on 4 vCPUs (AMD EPYC).", "The learned potential PET-OMat, screening and relaxations of candidate slabs, 4 runs (at most 128 atoms): from 87 s (1 face) to 10 min (12 faces) on 16 vCPUs, summing to 22 min.", "r²SCAN+rVV10 relaxation in a fixed cell, 10 runs (cell with vacuum): from 29 s (36 atoms, 8 k-points, 8 steps) to 4.0 min (144 atoms, 4 k-points, 12 steps) on 16 vCPUs (AMD EPYC), summing to 15 min.", "r²SCAN+rVV10 single point, 14 runs (cell with vacuum): from 13 s (60 atoms, 3 k-points) to 2.4 min (192 atoms, 6 k-points) on 16 vCPUs (AMD EPYC), summing to 9.6 min.", "r²SCAN+rVV10 single point, 6 runs: from 8 s (12 atoms, 90 k-points) to 31 s (36 atoms, 6 k-points, cell with vacuum) on 4 vCPUs (AMD EPYC), summing to 1.7 min.", "r²SCAN+rVV10 single point with band energies, 5 runs (cell with vacuum): from 70 s (60 atoms, 15 k-points, bands at 21 k-points) to 4.4 min (192 atoms, 6 k-points, bands at 17 k-points) on 16 vCPUs (AMD EPYC), summing to 12 min.", "r²SCAN+rVV10 single point with band energies, 2 runs (12 atoms, bands at 1 k-point): 7 s (54 k-points) and 8 s (32 k-points) on 4 vCPUs (AMD EPYC).", "HSE06 single point with band energies (12 atoms, 32 k-points, bands at 2 k-points): 13 s on 16 vCPUs (AMD EPYC).", "HSE06 single point, 4 runs (cell with vacuum): from 54 s (36 atoms, 6 k-points) to 1.9 min (96 atoms, 2 k-points) on 16 vCPUs (AMD EPYC), summing to 5.3 min.", "Together these used 17 vCPU-hours.", "These runs were for 5 cuts of its faces together."]}}